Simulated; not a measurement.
{"title": "The residual resistivity of NiAl (CsCl type) with Si on sites of Al, 25.0 for each 100 of all its sites, which is 50% of its Al sites", "composition, at.%": {"Ni": 50.0, "Al": 25.0, "Si": 25.0}, "the perfect crystal": "NiAl (CsCl type), Pm-3m (221)", "series": ["The residual resistivity of NiAl (CsCl type) with Si on sites of Al", "The residual resistivity of NiAl (CsCl type) with defects, about 25 for each 100 of all the crystal's sites", "The residual resistivity of aluminides with Si on sites of Al, about 25 for each 100 of all the crystal's sites"], "method": "The Kubo–Greenwood formula, summed by our own script on the levels and velocities of plane-wave PAW DFT in VASP 6.6.1, in r²SCAN, PBEsol and LDA, all on structures that PBEsol relaxed at 400 eV on 2×2×2 k-points. Each method has one self-consistent run on each cell, on 8 other inequivalent k-points, at 400 eV, with a Gaussian smearing of 0.1 eV and the PBE PAW datasets Al, Si and Ni. These cells have no spin, since PBEsol, begun with parallel moments, had kept none over 0.15 μB by the end of its relaxation, though its iterations can lose weak ones. A periodic cell conducts perfectly by itself, so each one's conductivity, as a mean over directions, was summed with an added scattering rate η of 0.1 to 0.5 eV (a Lorentzian's half width), and fitted to 1/(ρ + aη) + cη. The result is the cells' mean ρ, and the extrapolation is our own. The atoms are at rest, so it leaves out phonons, as well as grain boundaries, surfaces, spin–orbit coupling and localisation beyond the cell.", "structures found by": "Three supercells of different shapes each had 106 Ni and 106 Al sites. In each, 53 random Al atoms were replaced by Si. Each cell was shaken and relaxed on the learned potential PET-MAD, and PBEsol then relaxed its atoms and its cell. The disorder is frozen in, and wasn't annealed. We didn't calculate whether the crystal would hold so much, or would hold it in this form, so a real film may instead have other defects, clusters or a second phase.", "our tests": "We compared about 680 of our results with about 3 defects for each 100 sites, in PBEsol, with the dilute limit by another method and program, which they needn't match exactly. In hosts with ample carriers, about 530 defects with no spin gave a median of 0.99 times that limit, with four fifths between 0.78 and 1.22 times, and all between 0.3 and 2.5. Another 70 weak scatterers, whose limit is under 5 µΩ·cm, gave 0.8 to 2.3 times, and 34 that were run with spin 0.2 to 1.9. In semimetals and other hosts with few carriers, 46 gave 0.1 to 3.3 times. That leaves out the cases that we call unresolved and ten whose guests lay in another place, and no larger amount was compared. The functionals share these errors, so their spread is no bound on them.", "lab check": "This method narrowly passed its lab check on crystals. r²SCAN (or PBEsol, for three with moments) was off by a factor of 1.32 on average, where our limit for passing is 1.35, against the measured residual resistivities of 21 crystals with 2 to 26% of vacancies or solutes. It gave 0.6 to 1.3 times the measured value, but 3.5 times for one nitride whose perfect crystal is unstable. It put in the right order all ten pairs that differ only in amount, and whose measured values differ by over 20%. None had interstitials or exchanged atoms, and none was of NiAl, TiN, Ru, Mo, Rh or Ir.", "results": {"r²SCAN": {"the residual resistivity, in µΩ·cm": 13.4, "the same from each cell alone, µΩ·cm": [13.2, 13.2, 13.7], "the same from η of 0.2 to 0.6 eV, µΩ·cm": 15.2, "the same for the perfect crystal, which should give zero, µΩ·cm": 0.3, "states at the Fermi level, per eV and atom": 0.25, "the perfect crystal's states there": 0.38}, "PBEsol": {"the residual resistivity, in µΩ·cm": 13.0, "the same from each cell alone, µΩ·cm": [13.1, 12.6, 13.3], "the same from η of 0.2 to 0.6 eV, µΩ·cm": 14.8, "the same for the perfect crystal, which should give zero, µΩ·cm": 0.3, "states at the Fermi level, per eV and atom": 0.26, "the perfect crystal's states there": 0.39}, "LDA": {"the residual resistivity, in µΩ·cm": 12.9, "the same from each cell alone, µΩ·cm": [13.2, 12.6, 12.9], "the same from η of 0.2 to 0.6 eV, µΩ·cm": 14.7, "the same for the perfect crystal, which should give zero, µΩ·cm": 0.3, "states at the Fermi level, per eV and atom": 0.26, "the perfect crystal's states there": 0.39}}, "the methods' range, as % of their mean": 4, "the resistivity over the number of defects for each 100 of all the sites, µΩ·cm": {"r²SCAN": 0.54, "PBEsol": 0.52, "LDA": 0.52}, "each element's rough share of the states at the Fermi level within the atoms' spheres, in r²SCAN, %": {"Ni": 86, "Al": 5, "Si": 9}, "the relaxed cells, in PBEsol": {"density, g/cm³": 6.36, "the perfect crystal's density, g/cm³": 6.1, "swelling over the perfect crystal with as many sites, % by volume (unsure by 0.5 points or more)": -3.6, "the largest principal strain of any cell against the perfect crystal, at equal volumes, % (unsure by up to 2 points)": 0.6, "rms move of the atoms from their sites, Å": 0.11, "shortest and typical distance from an atom of the first element to the nearest of the second, Å": {"Al–Al": [2.71, 2.77], "Al–Si": [2.61, 2.76], "Al–Ni": [2.39, 2.44], "Si–Si": [2.67, 2.83], "Si–Ni": [2.3, 2.35], "Ni–Ni": [2.55, 2.65]}}, "the first cell": {"vectors, Å": [[-0.006, -11.246, 5.656], [2.829, -5.63, -11.329], [14.136, 2.819, 2.828]], "atoms, Å": [["Al", 4.25, -9.83, -7.12], ["Al", 4.21, -12.68, -1.45], ["Al", 4.24, -7.01, -7.06], ["Al", 4.24, -7.01, -4.24], ["Al", 4.25, -7.06, -1.45], ["Al", 4.25, -7.06, 1.36], ["Al", 4.2, -4.25, -7.06], ["Al", 4.28, -4.22, -4.23], ["Al", 4.26, -4.22, 1.37], ["Al", 4.27, -12.66, 1.37], ["Al", 4.29, -1.4, 1.39], ["Al", 7.06, -12.64, -4.23], ["Al", 7.03, -12.66, -1.47], ["Al", 7.06, -9.88, 1.42], ["Al", 7.07, -7.0, -7.14], ["Al", 7.03, -7.06, 4.29], ["Al", 9.84, -12.65, -4.28], ["Al", 7.04, -4.15, -4.23], ["Al", 7.12, -4.21, -1.42], ["Al", 7.1, -4.25, 4.23], ["Al", 7.02, -12.62, 1.37], ["Al", 9.93, -9.84, -4.28], ["Al", 9.88, -9.85, 1.36], ["Al", 9.9, -7.06, -4.24], ["Al", 9.87, -6.96, -1.44], ["Al", 9.93, -4.23, -7.09], ["Al", 9.86, -4.24, -1.42], ["Al", 9.9, -1.45, -1.38], ["Al", 12.69, -9.86, -4.22], ["Al", 12.74, -9.87, -1.39], ["Al", 12.73, -9.84, 1.39], ["Al", 12.72, -7.02, 1.49], ["Al", 12.72, -6.99, 4.21], ["Al", 12.74, -7.04, 7.02], ["Al", 12.71, -4.23, 1.5], ["Al", 12.68, -4.23, 4.24], ["Al", 15.54, -9.85, -4.26], ["Al", 12.72, -1.35, -4.23], ["Al", 12.67, -1.41, -1.4], ["Al", 12.72, -1.38, 1.44], ["Al", 12.72, -1.45, 4.23], ["Al", 12.74, 1.45, 1.4], ["Al", 15.53, -9.79, -1.45], ["Al", 15.59, -9.83, 1.37], ["Al", 15.56, -7.05, -4.29], ["Al", 15.53, -7.02, -1.49], ["Al", 1.36, -9.87, 4.24], ["Al", 15.55, -4.24, -4.23], ["Al", 15.54, -4.25, -1.44], ["Al", 4.27, -12.68, -7.05], ["Al", 1.35, -4.15, -1.4], ["Al", 1.45, -4.22, 1.4], ["Al", 1.37, -1.39, -1.42], ["Si", 4.21, -15.5, -4.24], ["Si", 4.29, -12.65, -4.22], ["Si", 4.24, -9.75, -4.28], ["Si", 4.23, -9.78, -1.46], ["Si", 4.31, -9.83, 1.4], ["Si", 4.14, -9.9, 4.29], ["Si", 4.2, -7.05, 4.3], ["Si", 4.27, -4.27, -1.41], ["Si", 7.08, -9.77, -7.18], ["Si", 4.19, -1.36, -1.38], ["Si", 7.08, -15.56, -4.27], ["Si", 7.15, -9.86, -4.25], ["Si", 7.09, -9.89, -1.39], ["Si", 7.1, -9.78, 4.23], ["Si", 7.08, -7.02, -4.3], ["Si", 7.1, -6.99, -1.43], ["Si", 6.98, -7.13, 1.49], ["Si", 7.07, -4.23, -7.06], ["Si", 7.02, -4.25, 1.46], ["Si", 7.16, -1.45, -1.42], ["Si", 7.08, -1.36, 1.39], ["Si", 9.87, -6.98, -7.05], ["Si", 9.93, -15.39, -4.24], ["Si", 9.82, -12.75, -1.52], ["Si", 9.95, -9.77, -1.44], ["Si", 9.85, -9.87, 4.19], ["Si", 9.93, -7.08, 1.34], ["Si", 9.84, -7.06, 4.22], ["Si", 12.75, -12.65, -4.25], ["Si", 9.86, -4.27, -4.25], ["Si", 9.86, -4.26, 1.39], ["Si", 9.82, -4.23, 4.25], ["Si", 9.88, -1.34, -4.21], ["Si", 9.95, -1.36, 1.36], ["Si", 12.72, -6.98, -7.11], ["Si", 9.99, 1.47, 1.43], ["Si", 12.7, -12.62, -1.33], ["Si", 12.71, -9.82, 4.18], ["Si", 12.69, -7.06, -4.27], ["Si", 12.72, -7.01, -1.38], ["Si", 12.65, -4.18, -7.05], ["Si", 12.77, -4.13, -4.26], ["Si", 12.7, -4.17, -1.38], ["Si", 15.51, -4.26, -7.04], ["Si", 15.56, -12.63, -1.48], ["Si", 1.52, -12.65, 1.4], ["Si", 1.37, -9.89, -1.46], ["Si", 1.42, -9.83, 1.45], ["Si", 1.42, -7.01, -1.48], ["Si", 1.49, -6.98, 1.45], ["Si", 15.55, -1.42, -4.25], ["Si", 1.39, -4.25, -4.17], ["Si", 4.28, -7.08, -9.9], ["Ni", 0.05, -5.69, 2.79], ["Ni", 2.81, -5.67, -11.16], ["Ni", 2.89, -14.07, -5.57], ["Ni", 2.82, -14.12, -2.93], ["Ni", 2.97, -11.25, -5.59], ["Ni", 2.92, -11.15, -2.87], ["Ni", 2.83, -11.08, 0.03], ["Ni", 2.87, -11.19, 2.76], ["Ni", 2.84, -8.38, -8.56], ["Ni", 2.88, -8.47, -5.66], ["Ni", 2.75, -8.51, -2.77], ["Ni", 2.75, -8.48, -0.04], ["Ni", 2.88, -8.49, 2.79], ["Ni", 2.75, -5.62, -8.59], ["Ni", 2.71, -5.55, -5.62], ["Ni", 2.79, -5.58, -2.8], ["Ni", 2.8, -5.66, -0.1], ["Ni", 2.91, -5.66, 2.88], ["Ni", 2.72, -2.9, -5.59], ["Ni", 2.86, -2.81, -2.8], ["Ni", 2.9, -2.77, -0.06], ["Ni", 2.78, -0.01, 0.07], ["Ni", 5.68, -14.17, -5.58], ["Ni", 5.66, -14.2, -2.91], ["Ni", 5.71, -11.16, -5.63], ["Ni", 5.62, -11.08, -2.89], ["Ni", 5.57, -11.13, -0.11], ["Ni", 5.62, -11.22, 3.01], ["Ni", 5.68, -8.42, -8.53], ["Ni", 5.76, -8.48, -5.61], ["Ni", 5.8, -8.48, -2.85], ["Ni", 5.74, -8.48, -0.1], ["Ni", 5.53, -8.52, 2.97], ["Ni", 5.55, -8.57, 5.64], ["Ni", 5.64, -5.59, -8.58], ["Ni", 5.74, -5.6, -5.67], ["Ni", 5.73, -5.68, -2.8], ["Ni", 5.75, -5.69, 0.01], ["Ni", 5.62, -5.67, 2.85], ["Ni", 5.68, -2.84, -5.75], ["Ni", 5.6, -2.73, -2.66], ["Ni", 5.75, -2.75, -0.04], ["Ni", 5.78, -2.75, 2.81], ["Ni", 5.81, 0.05, -0.04], ["Ni", 8.41, -14.2, -2.89], ["Ni", 8.35, -11.19, -5.76], ["Ni", 8.51, -11.15, -2.76], ["Ni", 8.56, -11.27, -0.13], ["Ni", 8.44, -11.25, 2.93], ["Ni", 8.42, -8.45, -5.72], ["Ni", 8.4, -8.47, -2.77], ["Ni", 8.41, -8.39, -0.03], ["Ni", 8.5, -8.42, 2.82], ["Ni", 8.59, -8.48, 5.7], ["Ni", 8.6, -5.59, -8.57], ["Ni", 8.48, -5.62, -5.66], ["Ni", 8.41, -5.66, -2.93], ["Ni", 8.39, -5.68, 0.18], ["Ni", 8.49, -5.73, 2.75], ["Ni", 8.56, -2.79, -5.65], ["Ni", 8.55, -2.76, -2.92], ["Ni", 8.45, -2.83, 0.18], ["Ni", 8.48, -2.67, 2.8], ["Ni", 8.48, 0.1, 0.05], ["Ni", 11.43, -14.02, -2.86], ["Ni", 11.39, -11.34, -5.7], ["Ni", 11.28, -11.36, -2.76], ["Ni", 11.15, -11.36, -0.11], ["Ni", 11.25, -11.2, 2.87], ["Ni", 11.35, -8.33, -5.8], ["Ni", 11.35, -8.38, -2.77], ["Ni", 11.31, -8.37, -0.06], ["Ni", 11.19, -8.44, 2.88], ["Ni", 11.21, -8.47, 5.54], ["Ni", 11.38, -5.62, -8.61], ["Ni", 11.38, -5.61, -5.62], ["Ni", 11.42, -5.56, -2.89], ["Ni", 11.35, -5.61, -0.01], ["Ni", 11.08, -5.64, 2.83], ["Ni", 11.16, -5.68, 5.6], ["Ni", 11.26, -2.79, -5.63], ["Ni", 11.28, -2.88, -2.94], ["Ni", 11.26, -2.89, 0.09], ["Ni", 11.08, -2.84, 2.82], ["Ni", 11.24, 0.11, -0.04], ["Ni", 11.21, 0.08, 2.88], ["Ni", 14.07, -14.05, -2.69], ["Ni", 14.09, -11.38, -2.8], ["Ni", 14.24, -11.36, -0.04], ["Ni", 14.23, -11.24, 2.89], ["Ni", 13.98, -8.41, -5.73], ["Ni", 14.01, -8.35, -2.85], ["Ni", 14.11, -8.36, -0.01], ["Ni", 14.26, -8.44, 2.89], ["Ni", 14.17, -8.48, 5.48], ["Ni", 13.99, -5.58, -5.7], ["Ni", 13.97, -5.63, -2.87], ["Ni", 14.12, -5.62, 0.02], ["Ni", 14.33, -5.59, 2.84], ["Ni", 14.24, -5.59, 5.56], ["Ni", 14.15, -2.79, -5.74], ["Ni", 14.12, -2.79, -2.81], ["Ni", 14.12, -2.85, -0.01], ["Ni", 14.25, -2.9, 2.84], ["Ni", 14.15, 0.08, -0.15], ["Ni", 14.09, 0.1, 2.95]]}, "run_times": ["relaxations with the learned potential PET-MAD, and not DFT, 4 runs (212 atoms): 32 to 95 s each on 4 vCPUs (AMD EPYC).", "PBEsol test for moments, in VASP, 4 runs (212 atoms): 1,191 to 2,132 s each on 32 vCPUs (AMD EPYC).", "PBEsol relaxation, in VASP, 4 runs (212 atoms): 535 to 3,743 s each on 32 vCPUs (AMD EPYC, Intel Xeon).", "r²SCAN single point with optical matrix elements, in VASP, 6 runs (212 atoms): 2,932 to 4,862 s each on 32 vCPUs (AMD EPYC, Intel Xeon).", "PBEsol single point with optical matrix elements, in VASP, 6 runs (212 atoms): 1,692 to 2,374 s each on 32 vCPUs (AMD EPYC, Intel Xeon).", "LDA single point with optical matrix elements, in VASP, 6 runs (212 atoms): 1,241 to 3,003 s each on 32 vCPUs (AMD EPYC, Intel Xeon)."]}